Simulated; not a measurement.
{"step": "W(C2H5)Cl4* + H* → WCl4* + C2H6*", "face": "W(110)", "about": "Part of a network of reactions for the thermal atomic layer deposition of W on itself. The slab was cut from the crystal at rev-vdW-DF2's lattice (a = 3.172 Å), and is 6.7 Å thick, with its lowest 50% of atoms held. In rev-vdW-DF2's tests of this slab with Cl, CO and an adatom, a finer k-mesh than the energies' moved an energy of adsorption by up to 0.04 eV (2.1%), a wider cell (where the site was the same) by 0.010 eV (0.5%), and more held layers by 0.02 eV (0.8%), where the percentages are of those energies' mean size.", "method": "Plane-wave PAW DFT in our DFT code. rev-vdW-DF2 made the structures and vibrations, from starts that learned potentials proposed, and r²SCAN+rVV10, optB88-vdW and RPBE are single points on those structures. optB88-vdW is close kin to rev-vdW-DF2, so their agreement shows little, and RPBE has no dispersion, so it binds large fragments too weakly. A star marks what is adsorbed. Each fragment is alone in its cell on a clean face, where a film that grows is crowded and rough. Energies are electronic, with no zero-point energy unless they say so. The slab is W64, with its lowest 32 atoms held, in a cell of 1.14 nm² by 27.5 Å, with a dipole correction. Its k-mesh is 3×3 for structures and 3×3 for energies, which are extrapolated from a Gaussian smearing of 0.2 eV. Each energy had a search for lower electronic states. rev-vdW-DF2's also tested for a magnet, and the other methods have spin only where it found one. Wavenumbers are with the slab held still, so by the reduced mass the stretch of a bond to one of its atoms is too low, by up to about half where that atom is much the lighter. Reactants and products are each at their lowest found, and apart, from runs that aren't among those timed here. Atoms count as bonded within 1.22 times the sum of their covalent radii plus 0.1 Å, and hollows of different stacking aren't told apart.", "search": "The learned potential PET-MAD began 36 scans and 80 guesses with the bonds half made, and refined the lowest. Another learned potential climbed from 32 copies of the lowest tops. DFT tried 1 of the lowest paths, and a lower one may exist. Moves between sites and conformers are taken to be faster than the step. One calculator jumped between all these structures, which is the likely cause of any warning on its trajectory's energy.", "known_errors": ["Against 15 barriers of small molecules on Ru, Rh, Ir and NiAl, derived from measurements (three are those of functionals that match molecular beams, one of them RPBE), the mean absolute error was 0.41 eV (46% of the mean size) in rev-vdW-DF2, 0.50 (55%) in r²SCAN+rVV10, 0.35 (39%) in optB88-vdW and 0.16 (18%) in RPBE. On average rev-vdW-DF2 put the 7 from the gas 0.56 eV (77%) too low, the 5 splittings on the surface 0.29 eV (31%) too low and the 3 recombinations 0.28 eV (22%) too high. In rev-vdW-DF2, 29 differences between them of over 0.2 eV (0.87 on average) were 58% off, and 86% had the right sign. So rev-vdW-DF2 missed our pass mark (0.2 eV and 25%, with differences under 50% off and 85% right in sign). RPBE met it. Trends between faces are barely tested. No measured case had a halogen, a precursor or a large ligand, or was on Mo or a silicide.", "In all 26 whole reactions that were checked against tabulated enthalpies (of metal halides, carbonyls and RuO₄), all four methods put the way from the gaseous precursor to the film too far uphill, by a mean 1.6 to 1.9 eV a molecule (47% to 57% of the mean size). Their spread doesn't show this error, and how it's shared among the steps is unknown.", "A random 162 steps were searched again on PET-MAD alone, about three times as hard and from another seed. In rev-vdW-DF2 its top was over 0.1 eV lower (about 14% of a typical barrier) in 24, and that much higher in 11. Only 10 of the lower ones were converged saddles that lead to the products, and those were at most 0.5 eV lower.", "As a test of the program alone, VASP made r²SCAN+rVV10 single points on the same structures for 1099 steps of smaller fragments without spin. Its barriers differed from our DFT code's by a mean 0.004 eV (0.6% of their mean size), and by at most 0.03."], "outcome": "On the lowest proposed path DFT couldn't converge this step's saddle, so the barrier is only an estimate, which may be too high or too low. The top is no stationary point: DFT relaxed it with its reacting coordinates held where PET-MAD's path was highest, and with springs on any other bond within the adsorbate that was about to part. ", "reaction_energy_eV": {"rev-vdW-DF2": 0.16, "r²SCAN+rVV10": 0.27, "optB88-vdW": 0.09, "RPBE": 0.0, "range": "0.27 eV, 208% of their mean size (0.18 eV without RPBE)", "signs": "too near zero to tell"}, "in_rev-vdW-DF2": {"apart": {"W(C2H5)Cl4*": "W to 4 W; Cl to 2 W; Cl to 1 W (×3)", "H*": "H to 3 W", "WCl4*": "W to 4 W; Cl to 1 W (×3); Cl to 2 W", "C2H6*": "no bond to the slab"}, "at_the_top": {"bonds_to_the_slab_Å": {"W1–W(s)": [2.61, 2.96, 3.08, 3.13], "Cl9–W(s)": [2.49, 2.59, 2.81], "Cl10–W(s)": [2.49], "Cl11–W(s)": [2.45], "Cl12–W(s)": [2.47]}, "own_bonds_Å": {"W1–C2": 2.35, "C2–C5": 1.54, "W1–Cl9": 2.84, "W1–Cl10": 2.42, "W1–Cl11": 2.51, "W1–Cl12": 2.43, "W1–H13": 1.69}, "bader_charge_e": -1.39, "bader_charges_e": {"W1": 1.12, "C2": -0.21, "C5": 0.03, "Cl9": -0.57, "Cl10": -0.56, "Cl11": -0.55, "Cl12": -0.54}, "work_function_eV": {"clean": 5.02, "with_it": 4.62}, "d_band_centre_of_the_bonded_atoms_when_clean_eV": 0.0, "largest_move_of_a_slab_atom_Å": 0.13, "wavenumbers_cm-1": "722i 28 54 57 75 91 94 128 137 151 160 167 198 218 228 235 242 261 274 279 286 444 653 826 934 964 996 1173 1252 1354 1402 1441 1444 2003 2910 2941 2981 2986 3018"}}, "run_times": ["a search for a fragment's poses with the learned potential PET-MAD (76 atoms): 592 s on 16 vCPUs (AMD EPYC).", "a search for a step's saddles with the learned potential PET-MAD (77 atoms): 2,639 s on 16 vCPUs (Intel Xeon).", "rev-vdW-DF2 search for a saddle and its ends in our DFT code, with the learned potential PET-MAD choosing the steps, 2 runs (77 atoms): 4,433 to 15,648 s each on 16 vCPUs (AMD EPYC, Intel Xeon).", "rev-vdW-DF2 relaxation of a slab in our DFT code (64 atoms): 78 s on 16 vCPUs (Intel Xeon).", "rev-vdW-DF2 single point on a slab in our DFT code, with a search for lower electronic states, 3 runs (64 to 77 atoms): 57 to 657 s each on 16 vCPUs (AMD EPYC, Intel Xeon).", "r²SCAN+rVV10 single point on a slab in our DFT code, with a search for lower electronic states, 2 runs (64 to 77 atoms): 232 to 281 s each on 16 vCPUs (AMD EPYC, Intel Xeon).", "optB88-vdW single point on a slab in our DFT code, with a search for lower electronic states, 2 runs (64 to 77 atoms): 48 to 111 s each on 16 vCPUs (AMD EPYC, Intel Xeon).", "RPBE single point on a slab in our DFT code, with a search for lower electronic states, 2 runs (64 to 77 atoms): 58 to 105 s each on 16 vCPUs (Intel Xeon).", "searches for saddles and their ends with a learned potential, and not DFT (77 atoms): 23 s on one shared H100.", "rev-vdW-DF2 force constants of an adsorbate by finite differences in our DFT code, 3 runs (77 atoms): 834 to 1,351 s each on 16 vCPUs (AMD EPYC, Intel Xeon)."]}